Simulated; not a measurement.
{"series": "Ions by the loss of L from Ir(MeCp)L (L neutral), in the gas", "what_changes": "the ligand L", "about": "These values are gathered from the members' own records, and the series may have further members that aren't given here. A pair of members is compared in the methods that have both. The methods disagree on it if two put it in opposite orders, each by more than any stated margin, and it's otherwise too close to tell if one is within that margin. Signs are counted likewise. A percentage is null where the mean size is within the margin. Agreement between methods doesn't show that they're right.", "quantities": [{"quantity": "the threshold at 0 K of dissociative ionisation, in eV", "methods_and_checks": ["A threshold is the least energy that an electron has to bring for the parts at rest, with no barrier or resonance calculated, and a negative one means that the step gives out energy. Single points in PySCF, in a triple-zeta basis with diffuse functions (quadruple zeta for CCSD(T)), on ωB97X-D3(BJ) structures, with a shared spin–orbit shift and, unless the value is vertical, zero-point energy. A member may never have been made. Each ion has the lowest form that any start reached. Other isomers weren't searched for, and may lie lower. The check that follows covers only the members that are marked as within it. On 16 measured thresholds of dissociative ionisation (of halomethanes, three hydrides and three carbonyls), ωB97M-V is off by a mean of 0.25 eV (2.1%), which passes the limit of 3% that was set beforehand, as do its trends."], "members": [{"member": "e⁻ + Ir(MeCp)(cod) → Ir(MeCp)⁺ + cod + 2 e⁻ (L = cod, 1,5-cyclooctadiene)", "ωB97M-V": 11.4, "PBE0-D3(BJ)": 11.58, "r²SCAN-D4": 11.66, "B2GP-PLYP-D3(BJ)": 11.84}, {"member": "e⁻ + Ir(MeCp)(chd) → Ir(MeCp)⁺ + chd + 2 e⁻ (L = chd, 1,3-cyclohexadiene)", "ωB97M-V": 11.01, "PBE0-D3(BJ)": 11.17, "r²SCAN-D4": 11.21, "B2GP-PLYP-D3(BJ)": 11.38}, {"member": "e⁻ + Ir(MeCp)(C4H6) → Ir(MeCp)⁺ + 1,3-C4H6 + 2 e⁻ (L = C4H6, butadiene)", "ωB97M-V": 10.9, "PBE0-D3(BJ)": 11.06, "r²SCAN-D4": 11.1, "B2GP-PLYP-D3(BJ)": 11.2}, {"member": "e⁻ + Ir(MeCp)(C2H4) → Ir(MeCp)⁺ + C2H4 + 2 e⁻ (L = C2H4, ethylene)", "ωB97M-V": 9.15, "PBE0-D3(BJ)": 9.34, "r²SCAN-D4": 9.45, "B2GP-PLYP-D3(BJ)": 9.38}, {"member": "e⁻ + Ir(MeCp)(CO) → Ir(MeCp)⁺ + CO + 2 e⁻ (L = CO, carbonyl)", "note": "The singlet of Ir(MeCp)(CO) lies too close to its triplet to be sure of its spin.", "ωB97M-V": 9.0, "PBE0-D3(BJ)": 9.39, "r²SCAN-D4": 9.73, "B2GP-PLYP-D3(BJ)": 9.28}], "agreement": {"margin": 0.05, "all methods": {"on_each_member's_sign": {"agree": 5, "disagree": 0}, "on_each_pair's_order": {"agree": 9, "disagree": 1}}, "PBE0-D3(BJ) against ωB97M-V": {"on_each_member's_sign": {"agree": 5, "disagree": 0}, "on_each_pair's_order": {"agree": 9, "disagree": 0, "too_close_to_tell": 1}, "mean_difference": 0.216, "mean_absolute_difference_as_percent_of_the_mean_size": 2.1, "mean_absolute_difference_in_changes_between_members_as_percent_of_their_mean_size": 7.4}, "r²SCAN-D4 against ωB97M-V": {"on_each_member's_sign": {"agree": 5, "disagree": 0}, "on_each_pair's_order": {"agree": 9, "disagree": 1}, "mean_difference": 0.338, "mean_absolute_difference_as_percent_of_the_mean_size": 3.3, "mean_absolute_difference_in_changes_between_members_as_percent_of_their_mean_size": 17.4}, "B2GP-PLYP-D3(BJ) against ωB97M-V": {"on_each_member's_sign": {"agree": 5, "disagree": 0}, "on_each_pair's_order": {"agree": 10, "disagree": 0}, "mean_difference": 0.324, "mean_absolute_difference_as_percent_of_the_mean_size": 3.1, "mean_absolute_difference_in_changes_between_members_as_percent_of_their_mean_size": 7.7}}}, {"quantity": "the threshold at 0 K of dissociative attachment, with the electron on what remains, in eV", "methods_and_checks": ["A threshold is the least energy that an electron has to bring for the parts at rest, with no barrier or resonance calculated, and a negative one means that the step gives out energy. Single points in PySCF, in a triple-zeta basis with diffuse functions (quadruple zeta for CCSD(T)), on ωB97X-D3(BJ) structures, with a shared spin–orbit shift and, unless the value is vertical, zero-point energy. A member may never have been made. Each ion has the lowest form that any start reached. Other isomers weren't searched for, and may lie lower. Thresholds of attachment aren't checked against measurements."], "members": [{"member": "e⁻ + Ir(MeCp)(cod) → Ir(MeCp)⁻ + cod (L = cod, 1,5-cyclooctadiene)", "ωB97M-V": 4.14, "PBE0-D3(BJ)": 4.29, "r²SCAN-D4": 4.12, "B2GP-PLYP-D3(BJ)": 4.6}, {"member": "e⁻ + Ir(MeCp)(chd) → Ir(MeCp)⁻ + chd (L = chd, 1,3-cyclohexadiene)", "ωB97M-V": 3.75, "PBE0-D3(BJ)": 3.87, "r²SCAN-D4": 3.67, "B2GP-PLYP-D3(BJ)": 4.15}, {"member": "e⁻ + Ir(MeCp)(C4H6) → Ir(MeCp)⁻ + 1,3-C4H6 (L = C4H6, butadiene)", "ωB97M-V": 3.65, "PBE0-D3(BJ)": 3.76, "r²SCAN-D4": 3.55, "B2GP-PLYP-D3(BJ)": 3.96}, {"member": "e⁻ + Ir(MeCp)(C2H4) → Ir(MeCp)⁻ + C2H4 (L = C2H4, ethylene)", "ωB97M-V": 1.89, "PBE0-D3(BJ)": 2.04, "r²SCAN-D4": 1.9, "B2GP-PLYP-D3(BJ)": 2.14}, {"member": "e⁻ + Ir(MeCp)(CO) → Ir(MeCp)⁻ + CO (L = CO, carbonyl)", "note": "The singlet of Ir(MeCp)(CO) lies too close to its triplet to be sure of its spin.", "ωB97M-V": 1.75, "PBE0-D3(BJ)": 2.1, "r²SCAN-D4": 2.18, "B2GP-PLYP-D3(BJ)": 2.04}], "agreement": {"margin": 0.05, "all methods": {"on_each_member's_sign": {"agree": 5, "disagree": 0}, "on_each_pair's_order": {"agree": 9, "disagree": 1}}, "PBE0-D3(BJ) against ωB97M-V": {"on_each_member's_sign": {"agree": 5, "disagree": 0}, "on_each_pair's_order": {"agree": 9, "disagree": 1}, "mean_difference": 0.176, "mean_absolute_difference_as_percent_of_the_mean_size": 5.8, "mean_absolute_difference_in_changes_between_members_as_percent_of_their_mean_size": 7.7}, "r²SCAN-D4 against ωB97M-V": {"on_each_member's_sign": {"agree": 5, "disagree": 0}, "on_each_pair's_order": {"agree": 9, "disagree": 1}, "mean_difference": 0.048, "mean_absolute_difference_as_percent_of_the_mean_size": 4.2, "mean_absolute_difference_in_changes_between_members_as_percent_of_their_mean_size": 17.3}, "B2GP-PLYP-D3(BJ) against ωB97M-V": {"on_each_member's_sign": {"agree": 5, "disagree": 0}, "on_each_pair's_order": {"agree": 10, "disagree": 0}, "mean_difference": 0.342, "mean_absolute_difference_as_percent_of_the_mean_size": 11.3, "mean_absolute_difference_in_changes_between_members_as_percent_of_their_mean_size": 8.0}}}]}